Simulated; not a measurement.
{"formula": "Mg4RuIrGe2", "space_group": "P-6m2", "property": "electric field gradients and quadrupole couplings", "method": {"name": "r²SCAN", "program": "dft", "known_error": "In our tests on 74 crystals, 83 quadrupole couplings of various elements lay typically 10% from the measured ones, and within 25% four times in five, though small ones can be far off."}, "notes": ["Spin–orbit coupling is left out, which can move the gradients at and beside Ir. In our tests it moved some heavy elements' by next to nothing, and Bi's in Bi₂Se₃ by over half."], "caution": "Some of these results are doubtful; see the notes after them.", "values": {"sites": null}, "structure": {"cell": {"a": 4.255, "c": 8.87}, "sites": [["Mg", "2g", 0, 0, 0.3325], ["Mg", "2h", "1/3", "2/3", 0.1685], ["Ru", "1a", 0, 0, 0], ["Ir", "1d", "1/3", "2/3", 0.5], ["Ge", "1e", "2/3", "1/3", 0], ["Ge", "1f", "2/3", "1/3", 0.5]], "relaxed_in": "r²SCAN", "starting_structure": "a calculated one from the Open Quantum Materials Database"}, "ground_state": {"method": "r²SCAN", "program": "dft", "energy_above_hull_meV_per_atom": 27, "magnetic_order": "none"}, "notes_on_the_results": {"notes": ["The gradients are for atoms at rest. Vzz is the tensor's principal value of largest size, in 10²¹ V/m², and η its asymmetry. C_Q is the size of eQVzz/h, for ¹⁹¹Ir, which has spin 3/2 and Q = +816 mb (Stone, IAEA, INDC(NDS)-0833, 2021). A site's number counts its element's sites in the structure's order. None is given as a value, since a gradient at Ir didn't settle.", "The gradient at Ir didn't settle, since its Vzz of about +0.09 changes by 1.90 on a coarser mesh of k-points.", "Vzz at other sites: Mg1 −0.67, Mg2 −0.36, Ru −7.63, Ge1 +17.5, Ge2 +18.2.", "At another element's site that isn't called unsure, a coarser mesh of k-points may change the gradient by up to a quarter, or by 0.04 × 10²¹ V/m² where it is small."]}, "run_times": {"this_property": ["r²SCAN single point with electric field gradients (8 atoms, 3,610 k-points, 800 eV cutoff): 53 s on 16 vCPUs (AMD EPYC).", "r²SCAN single point with electric field gradients (8 atoms, 1,575 k-points, 800 eV cutoff): 79 s on 4 vCPUs (AMD EPYC).", "Together these used 19 vCPU-minutes."]}}